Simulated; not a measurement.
{"formula": "ScZnSn", "space_group": "P6_3/mmc", "property": "optical response and colour of a metal", "method": {"name": "r²SCAN", "program": "dft", "known_error": "In our tests on 21 metals, its reflectance near 633 nm missed the measured one by 4 percentage points in the median, but by 19 to 28 in copper, TiN and AuAl₂, and in an earlier test by 38 in VN."}, "notes": ["The spectrum is that of independent particles, without local fields or spin–orbit coupling. The free electrons' damping isn't calculated, but taken as 0.1 eV. The transitions between bands are smeared by 0.1 eV, and their lifetimes, which would smooth peaks and dips, are left out.", "A reflectance is a flat surface's at normal incidence, and the colour is that of its mirror reflection in daylight. They and ε are means over polarisations. The film is free-standing and has that mean ε, and the sunlight is AM1.5G. The sphere is far smaller than the wavelength, and a value for a range is a mean over photon energy. The dip is the lowest clear local minimum from 390 to 750 nm, and its place is only rough.", "The lowest plasmon is taken as the first energy at which ε₁ rises through zero with an ε₂ under 2, or under 5 if that zero is sharp. The strongest peak of energy loss can lie far higher. Over 8 eV ε₁ often grazes zero, so the plasmon can be many eV wide, and another zero could have counted. Its energy hasn't been tested against measurement."], "caution": "The crystal's structure or ground state is in some doubt; see the notes after the results.", "values": {"unscreened_plasma_energy_of_free_electrons_eV": 4.09, "least_unscreened_plasma_energy_over_polarisations_eV": 3.63, "polarisation_of_plasmon_and_onset": "along c", "lowest_plasmon_eV": 14.22, "interband_onset_eV": null, "reflectance_percent": {"450 nm": 51, "550 nm": 50, "633 nm": 54, "650 nm": 55}, "permittivity_at_633_nm": {"ε1": -0.7, "ε2": 20}, "dip_in_reflectance": {"wavelength_nm": 490, "reflectance_percent": 49}, "interband_ε2": {"0.5 eV": 33, "0.75 eV": 31, "1 eV": 40, "1.25 eV": 36, "1.5 eV": 29, "2 eV": 19, "3 eV": 17, "5 eV": 9.1}, "plasmonic_quality_−ε1/ε2_at_633_nm": 0.04, "colour_CIELAB": {"L*": 76, "a*": 3, "b*": 0, "C*": 3}, "sunlight_absorbed_by_an_opaque_piece_percent": 43, "daylight_through_a_10_nm_film_percent": 25, "width_of_hyperbolic_range_eV": 0.0, "absorption_of_a_small_sphere_in_water_um2_per_um3": {"400 to 700 nm": 14, "700 to 1350 nm": 4.6}, "mean_interband_ε2_from_800_to_2500_nm": 34}, "structure": {"cell": {"a": 4.559, "c": 6.597}, "sites": [["Sc", "2a", 0, 0, 0], ["Zn", "2c", "1/3", "2/3", 0.25], ["Sn", "2d", "1/3", "2/3", 0.75]], "relaxed_in": "r²SCAN", "starting_structure": "a calculated one from the Alexandria database"}, "ground_state": {"method": "r²SCAN", "program": "dft", "energy_above_hull_meV_per_atom": 52, "magnetic_order": "none"}, "notes_on_the_results": {"notes": ["The free electrons' plasma energy is 4.09 eV (3.6 across c and 4.9 along c). The plasmon is given for light polarised along c, where the crystal conducts best. That polarisation's ε₁ first rises through zero at 0.74 eV, but with an ε₂ of 19 that is too damped to count as a plasmon. The lowest zero that is sharp, or has little loss, is the plasmon at 14.22 eV.", "Up to 8 eV, the mean ε₂ of the transitions between bands has local peaks of 42 at 1.1 eV and 2.9 at 7.6 eV. For light polarised along c, the ε₂ of the transitions between bands is already over 1 at 0.3 eV, the lowest energy that is looked at, so no onset is given. A clear window, in which it stays under 1 just above the plasmon, is looked for only where the plasmon lies under 5 eV.", "At 633 nm, by axis, ε is 0.12 + 21i across c and −2.4 + 17i along c.", "The absorption of a small sphere of it in water has no strong, clear peak between 0.5 and 5 eV, but rises to 49 μm² per μm³ by 5 eV. The sphere's plasmon needs ε₁ near −3.5 and a small ε₂.", "From 3.21 eV to 3.84 eV, ε₁ is negative for one polarisation and positive for another, and that is the widest of several such stretches. But to count as hyperbolic it has to be larger in size than ε₂ in both, and no such range is 0.05 eV wide. Within that stretch it comes nearest at 3.26 eV, where ε is 1.2 + 17i across c and −1.5 + 20i along c.", "The remaining notes are on the crystal's structure and ground state.", "The crystal lies 52 meV per atom above another structure of this formula, one built by analogy with a form of LuZnSn, in space group P6_3/mmc too but with its atoms arranged differently."]}, "run_times": {"this_property": ["r²SCAN single point with independent-particle optics (6 atoms, 700 k-points, 84 bands, k·p interpolation between the k-points): 67 s on 4 vCPUs (Intel Xeon)."]}}